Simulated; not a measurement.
{"formula": "Pd4CuAgAu2", "space_group": "P4/mmm", "property": "plasma frequency and Fermi velocity", "method": {"name": "r²SCAN", "program": "The DFT code and BoltzTraP2 26.3.1", "known_error": "In our tests on 28 metals, its plasma frequencies missed the measured ones by 13% in the median and were mostly too high, most of all in the magnets Fe and FeSn, at 1.7 and 2.6 times the measured."}, "notes": ["BoltzTraP2 interpolated the bands from 2556 irreducible k-points. The sums over the Fermi surface are at 300 K, without spin–orbit coupling. The plasma frequency is Drude's, unscreened. All electrons are taken to have one mean free path λ, which isn't calculated. Correlations that make electrons heavier are left out."], "caution": "The crystal's structure or ground state is in some doubt; see the notes after the results.", "structure": {"cell": {"a": 3.968, "c": 7.847}, "sites": [["Pd", "4i", 0, 0.5, 0.2414], ["Cu", "1a", 0, 0, 0], ["Ag", "1d", 0.5, 0.5, 0.5], ["Au", "1b", 0, 0, 0.5], ["Au", "1c", 0.5, 0.5, 0]], "relaxed_in": "r²SCAN", "starting_structure": "a calculated one from the Alexandria database"}, "values": {"plasma_frequency_eV": 5.63, "rms_fermi_velocity_1e5_m_per_s": 6.37, "resistivity_times_mean_free_path_1e-16_ohm_m2": 11.0, "lowest_plasma_frequency_eV": 5.55, "highest_plasma_frequency_eV": 5.78, "resistivity_times_mean_free_path_along_best_axis_1e-16_ohm_m2": 10.7, "resistivity_times_mean_free_path_along_worst_axis_1e-16_ohm_m2": 11.9}, "ground_state": {"method": "r²SCAN", "program": "dft", "energy_above_hull_meV_per_atom": 21, "magnetic_order": "none"}, "notes_on_the_results": {"notes": ["The plasma frequency is 5.55 eV in the ab plane and 5.78 along c, with a root mean square of 5.63. On their own k-mesh, these sums have 0.46 states per eV and atom at the Fermi level.", "The resistivity times λ is 10.7 × 10⁻¹⁶ Ω m² in the ab plane and 11.9 along c, with a harmonic mean of 11.0.", "The remaining notes are on the crystal's structure and ground state.", "The crystal's relaxation moved far from the starting structure."]}, "run_times": {"this_property": ["r²SCAN single point with band energies, 2 runs (8 atoms, 384 k-points): 18 s (bands at 72 k-points) and 28 s (bands at 168 k-points) on 4 vCPUs (AMD EPYC).", "r²SCAN single point with band energies, 9 runs (8 atoms, 384 k-points): from 11 s (bands at 400 k-points) to 22 s (bands at 852 k-points) on 16 vCPUs (AMD EPYC), summing to 2.5 min.", "BoltzTraP2, band interpolation and Boltzmann transport, 5 runs (8 atoms, 9 bands): from 13 s (72 irreducible k-points) to 55 s (2,556 irreducible k-points) on 4 vCPUs (AMD EPYC), summing to 2.1 min.", "Together these used 52 vCPU-minutes."]}}